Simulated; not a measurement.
{"film": "amorphous In–Zn oxide (In:Zn = 1:1)", "defect": "one added H", "method": "Plane-wave PAW DFT in VASP 6.6.1, with the potentials In_d, Ga_d_GW, Zn, O and H, at 450 eV, in a periodic amorphous cell of about 72 metal atoms, made self-consistent at the one k-point (¼, ¼, ¼). Each run begins with a rough one in PBEsol, which in a charged cell gives a BRMIX warning, as it starts from neutral atoms. Every run is a single point at a structure that r²SCAN relaxed in our DFT code, in a cell that a learned potential had quenched. A defect's structure is a minimum from a search about one site. It needn't be the lowest there, nor its charge the stable one. The cell has one defect for about 100 O, and a uniform background cancels any charge. Its O are matched to the perfect film's by the least movement, which also names any vacant site, and a distance from the defect is from the nearest of that site and its H. r²SCAN and LAK are meta-GGAs, and HSE06 is a screened hybrid. A hyperfine coupling, as ESR or ENDOR sees it, is between the cell's one unpaired electron and a nucleus, with the atoms at rest, scalar relativity and no spin–orbit coupling. It has an isotropic (Fermi contact) part and a dipolar one, and its principal values include both. The core's polarisation is included for O, and left out for the metals. The nuclear g-factors are 5.586 for ¹H, −0.758 for ¹⁷O, 1.231 for ¹¹⁵In, 1.344 for ⁶⁹Ga and 0.350 for ⁶⁷Zn, from PySCF's table. An atom's spin is that within its own sphere, so the atoms' spins add up to less than one, and H's small sphere holds only about 37% of a neutral H atom's. The spread is the share of the atoms over which the spin lies, by the participation ratio of their spins' sizes. The pattern's standard deviation is that in field of all the ESR lines together, resolved splittings included, from the couplings of all the cell's In, Ga and H, taken as those isotopes, over all directions, at a g of 2 and in a much greater field. It isn't one line's width, and where one nucleus gives most of it, ESR may see separate lines. In, Ga and Zn count as bonded to O within 2.65, 2.35 and 2.5 Å, and to H within 2.45, 2.2 and 2.25, and H to O within 1.3.", "film's_making": "The film is modelled by 7 cubic, periodic and stoichiometric cells of 162 atoms, with no surface and no hydrogen of their own. A learned potential cooled each from a melt, at 10 K/ps from 1,900 to 700 K, at no pressure. 5 more of this film's cells were dropped for beginning to crystallise. r²SCAN relaxed the cells to zero pressure, though a cube keeps a shear stress of about 1 GPa, and aged them: it put a vacancy (neutral, and +2) or a proton at each O, or a hydride beside each metal atom, relaxed, undid that and relaxed again, and kept any form that was over 0.04 eV lower with no O–O or metal–metal bond. A wider search can still find lower ones. A sputtered or ALD film isn't made so, and its structure may differ.", "known_errors": "Such a form is almost never the stable one, and many sites have none. Of about 2,100, 99% lay over the mean of the two neighbouring charges in HSE06, and a neutral H atom by 1.7 to 3.2 eV. In eight small radicals in r²SCAN, each element's largest principal values were on average within 3% of those of PySCF with all electrons. In another, whose spin lies in a p orbital of O, r²SCAN's isotropic part there was 50% too large, and HSE06's 4%. At a Zn with spin in its d shell, the core's term that is left out can exceed the isotropic coupling. In six defects' cells in r²SCAN, four k-points moved the largest isotropic coupling by at most 3%, though in three the gap closed, so a larger cell, which wasn't tried, might not hold the electron so. LAK's and HSE06's values are at r²SCAN's structure, and would differ at their own. No second code has repeated a film.", "lab_check": "Against the largest principal values at ten nuclei, of interstitial Zn in ZnSe, H in CaF₂, muonium in MgO and the radicals ZnH, GaO and InO, HSE06's median miss was 5%, with eight within 30%, which passes our bars of 15% and three quarters. r²SCAN's was 5%, and LAK's 6%. But the only Ga and In among them, in GaO and InO, were 46 and 68% too small in HSE06, 30 and 44% in r²SCAN, and 10 and 12% in LAK. We found no measured coupling of a vacancy, or in a film.", "series": "Hyperfine couplings: added H atoms in amorphous In–Zn oxide (In:Zn = 1:1)", "cell": {"name": "cell 3, site 90", "atoms_with_no_defect": "In36 Zn36 O90", "side_Å": 12.68, "film's_density_g/cm³": 6.32}, "charge": "0", "hydrogen_is": "H on metal", "about_this_form": ["This form is a minimum in r²SCAN, but not in HSE06. Relaxing it in HSE06 in our DFT code led to another structure, with a move of 1.7 Å and a formation energy about 3.0 eV lower, whose highest electron lies in the conduction band. All values here, HSE06's included, are at r²SCAN's structure."], "electrons": "one fewer than O²⁻, OH⁻, H⁻ and H₂ need, as with a neutral H atom or a hole on O", "spin's_spread": {"r²SCAN": 0.051, "LAK": 0.052, "HSE06": 0.042}, "atom_with_the_most_spin_in_its_sphere": {"r²SCAN": "H 162", "LAK": "H 162", "HSE06": "H 162"}, "nuclei,_which_are_any_H_and_the_atoms_with_the_most_spin_or_contact_density": [{"nucleus": "¹H of atom 162", "neighbours_(and_how_many_O_each_metal_has)": "Zn at 1.71 Å (4 O), In at 2.09 Å (5 O); nearest O at 2.23 and 2.47 Å", "spin_in_s,_p_and_d": {"r²SCAN": "0.191 0.001 0.000", "LAK": "0.189 0.000 0.000", "HSE06": "0.226 0.000 0.000"}, "isotropic_coupling_MHz": {"r²SCAN": 745, "LAK": 728, "HSE06": 862}, "principal_values_MHz": {"r²SCAN": [744, 745, 748], "LAK": [726, 727, 731], "HSE06": [860, 861, 865]}}, {"nucleus": "¹⁷O of atom 131", "neighbours_(and_how_many_O_each_metal_has)": "Zn at 1.94 Å (4 O), Zn at 1.96 Å (4 O), Zn at 2.04 Å (4 O), Zn at 2.05 Å (4 O); H at 2.23 Å", "from_the_defect_Å": 2.23, "in_the_perfect_film": "Zn at 1.93 Å (4 O), Zn at 1.96 Å (4 O), Zn at 2.01 Å (4 O), Zn at 2.04 Å (4 O)", "moved_from_there_Å": 0.12, "spin_in_s,_p_and_d": {"r²SCAN": "0.006 0.117 0.000", "LAK": "0.006 0.125 0.000", "HSE06": "0.007 0.124 0.000"}, "isotropic_coupling_MHz": {"r²SCAN": -48.6, "HSE06": -48.7}, "principal_values_MHz": {"r²SCAN": [-26.1, -26.3, -93.3], "LAK": [-29.9, -30.3, -96.9], "HSE06": [-24.9, -25.0, -96.1]}}, {"nucleus": "¹⁷O of atom 90", "from_the_defect_Å": 2.47, "in_the_perfect_film": "Zn at 1.98 Å (4 O), Zn at 2.00 Å (4 O), In at 2.14 Å (6 O), Zn at 2.16 Å (4 O)", "moved_from_there_Å": 0.09, "spin_in_s,_p_and_d": {"r²SCAN": "0.003 0.103 0.000", "LAK": "0.004 0.109 0.000", "HSE06": "0.004 0.103 0.000"}, "isotropic_coupling_MHz": {"r²SCAN": -26.3, "HSE06": -24.0}, "principal_values_MHz": {"r²SCAN": [-6.8, -6.9, -65.3], "LAK": [-11.8, -12.1, -69.4], "HSE06": [-4.3, -4.5, -63.2]}}, {"nucleus": "⁶⁷Zn of atom 64", "neighbours": "O at 1.96, 1.98, 1.98 and 2.04 Å; H at 1.71 Å; nearest metal Zn at 2.71 Å", "from_the_defect_Å": 1.71, "in_the_perfect_film": "O at 1.93, 1.98, 1.98 and 1.98 Å; nearest metal Zn at 2.64 Å", "moved_from_there_Å": 0.16, "spin_in_s,_p_and_d": {"r²SCAN": "-0.012 -0.005 0.086", "LAK": "-0.013 -0.008 0.093", "HSE06": "-0.013 -0.004 0.076"}, "isotropic_coupling_MHz": {"r²SCAN": -55.8, "LAK": -55.6, "HSE06": -58.4}, "principal_values_MHz": {"r²SCAN": [-38.2, -56.0, -73.1], "LAK": [-37.1, -55.5, -74.2], "HSE06": [-40.9, -59.8, -74.4]}}, {"nucleus": "⁶⁷Zn of atom 42", "neighbours": "O at 1.94, 1.95, 1.97 and 2.03 Å; nearest metal Zn at 2.82 Å", "from_the_defect_Å": 4.09, "in_the_perfect_film": "O at 1.95, 1.96, 1.98 and 2.04 Å; nearest metal Zn at 2.85 Å", "moved_from_there_Å": 0.08, "spin_in_s,_p_and_d": {"r²SCAN": "0.001 0.004 0.008", "LAK": "0.000 0.004 0.009", "HSE06": "0.001 0.004 0.005"}, "isotropic_coupling_MHz": {"r²SCAN": 2.2, "LAK": 1.6, "HSE06": 2.7}, "principal_values_MHz": {"r²SCAN": [-0.3, 1.6, 5.2], "LAK": [0.9, -1.0, 4.7], "HSE06": [0.9, 1.8, 5.4]}}, {"nucleus": "¹¹⁵In of atom 31", "from_the_defect_Å": 2.09, "in_the_perfect_film": "O at 2.09, 2.09, 2.11, 2.12 and 2.16 Å; nearest metal Zn at 3.08 Å", "moved_from_there_Å": 0.01, "spin_in_s,_p_and_d": {"r²SCAN": "-0.007 0.000 0.015", "LAK": "-0.007 0.000 0.014", "HSE06": "-0.009 0.000 0.016"}, "isotropic_coupling_MHz": {"r²SCAN": -206, "LAK": -182, "HSE06": -239}, "principal_values_MHz": {"r²SCAN": [-182, -216, -219], "LAK": [-158, -194, -195], "HSE06": [-211, -252, -254]}}, {"nucleus": "¹¹⁵In of atom 0", "neighbours": "O at 2.08, 2.10, 2.14, 2.27 and 2.32 Å; nearest metal In at 3.23 Å", "from_the_defect_Å": 3.03, "in_the_perfect_film": "O at 2.07, 2.10, 2.14, 2.29 and 2.32 Å; nearest metal In at 3.23 Å", "moved_from_there_Å": 0.04, "spin_in_s,_p_and_d": {"r²SCAN": "-0.002 -0.002 0.000", "LAK": "-0.002 -0.002 0.000", "HSE06": "-0.002 -0.002 0.000"}, "isotropic_coupling_MHz": {"r²SCAN": -46.3, "LAK": -51.2, "HSE06": -44.8}, "principal_values_MHz": {"r²SCAN": [-45.5, -45.8, -47.7], "LAK": [-50.1, -50.5, -53.0], "HSE06": [-43.9, -44.2, -46.3]}}, {"nucleus": "¹¹⁵In of atom 34", "neighbours": "O at 2.15, 2.15, 2.20, 2.21, 2.28 and 2.32 Å; nearest metal Zn at 3.11 Å", "from_the_defect_Å": 3.64, "in_the_perfect_film": "O at 2.14, 2.15, 2.20, 2.20, 2.30 and 2.32 Å; nearest metal Zn at 3.13 Å", "moved_from_there_Å": 0.03, "spin_in_s,_p_and_d": {"r²SCAN": "-0.001 -0.001 0.000", "LAK": "-0.001 -0.001 0.000", "HSE06": "-0.001 -0.001 0.000"}, "isotropic_coupling_MHz": {"r²SCAN": -31.0, "LAK": -36.5, "HSE06": -30.0}, "principal_values_MHz": {"r²SCAN": [-30.5, -31.0, -31.5], "LAK": [-35.8, -36.3, -37.3], "HSE06": [-29.5, -30.0, -30.4]}}], "ESR_pattern's_standard_deviation_mT": {"whole": {"r²SCAN": 25.8, "LAK": 23.9, "HSE06": 29.7}, "without_the_nucleus_that_adds_most": {"r²SCAN": 14.7, "LAK": 14.7, "HSE06": 16.6}}, "run_times": ["r²SCAN single point with spin, and hyperfine couplings, in VASP (163 atoms): 2,375 s on 16 vCPUs (AMD EPYC).", "LAK single point with spin, and hyperfine couplings, in VASP (163 atoms): 2,896 s on 16 vCPUs (AMD EPYC).", "HSE06 single point with spin, and hyperfine couplings, in VASP (163 atoms): 2,996 s on 32 vCPUs (AMD EPYC)."]}